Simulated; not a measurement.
{"material": "amorphous SiZrO₄ on monolayer MoTe₂", "family": "amorphous insulators on monolayer channels", "design": {"channel": "MoTe2", "host": "Zr", "guest": "Si", "share": 0.5, "nitrogen": 0}, "what": "one periodic stack of amorphous SiZrO₄ and monolayer MoTe₂, with two interfaces", "formula": "Mo12Zr24H8O100Si24Te24", "method": "A stack is periodic, with one perfect trigonal prismatic sheet of 12 formula units between the two faces of a film of the insulator. The film was melted and quenched alone by the learned potential PET-MAD, with every mass set to 25 u, and four hydrogens on each face, which extra anions balance (two H₂O in an oxide). Restraints kept it within 21 Å, the anions apart, and each hydrogen on an anion near its face. That potential, with D3's dispersion, laid the sheet on the film and set the stack's height. Then r²SCAN+rVV10 relaxed its atoms for up to about eight steps at Γ, and r²SCAN at one other k-point lined up the sheet and the film's middle by the potentials at their atoms. The insulator's edges are medians over 6 cells of the glass alone, which PET-MAD quenched and r²SCAN relaxed. They are from PBE0 with 1/ε∞ of exact exchange, in one snapshot of PET-MAD's zero-point and 300 K vibrations. The sheet is cut from the 2H crystal, as r²SCAN+rVV10 relaxes that. Its edges are the free sheet's in HSE06, each moved as spin–orbit coupling moves r²SCAN's. The code is our DFT code, but for the crystal, the spin–orbit shifts and the glass's ε∞, which are VASP's.", "check_against_measurements": {"summary": "This method failed its check, against 20 barriers for holes by photoemission on MoS₂ and WS₂ of one or more layers. A change of insulator was 1.31 eV off (root mean square), where 0.5 was allowed and predicting no change gives 1.28. The values were 1.0 eV off, and the worst, one each of TiO₂ and ZnO, 2.5 eV. Three changes of channel on silica were 0.95 eV off, against 0.57. Six conduction edges by internal photoemission were from 0.4 eV too low to 1.4 eV too high. These figures are from before hydrogen was tethered to the anions in the melt. The channel's gap, which the barrier for electrons subtracts, is unchecked, as are the density, the permittivity and the bonds.", "properties": {}}, "caveats": ["The barriers rest on the dipoles of the film's faces, which the potential and the assumed amount of hydrogen set, and the standard errors leave that out. The potential feels no long-range field, and nothing keeps a film unpolarised. So a stack's barriers are for the film's middle, between faces whose own can differ by 2 eV. An insulator that is grown on a sheet may meet it quite differently, and its screening of the sheet's gap isn't included.", "A stack has a gap if r²SCAN gives it over 0.3 eV at its one k-point. The others are averaged in, and the mean is unsound if they are the majority.", "By our own rule, a cell is partly crystallised if its cations' strongest Bragg peak is over half a perfect crystal's. Glassy ones have 0.15 to 0.4 of it, and some lie between.", "The hybrid's gaps of these glasses can miss those of real films by about 2 eV either way. Silica's is 9.9 eV against a measured 8.9 (Afanas'ev and Stesmans, 2000).", "The quick quench leaves defects in some films, such as molecules of water, or silicon with under four anions."], "against_photoemission": "This very pair wasn't compared. In the check's SiO₂ on multilayer MoTe₂, the insulator's conduction edge over the channel's valence edge is 0.28 eV below one group's measured value. This design may miss by another amount.", "this_stack": {"electron_barrier_ev": 1.648, "hole_barrier_ev": 4.288, "r2scan_gap_at_one_k_point_ev": 1.526}, "mean_of_all_stacks": {"electron_barrier_ev": 1.732, "hole_barrier_ev": 4.203, "percent_with_a_gap": 100.0}, "partly_crystallised": false, "strongest_bragg_peak_of_the_cations": 0.167, "closest_pair_across_without_hydrogen": {"atoms": "Te–O", "angstrom": 3.27}, "hydrogens_on_no_anion": 0, "oxygens_with_two_or_more_hydrogens": 1, "silicons_with_under_four_anions": 0, "quench_ps": 14.7, "structure_from_learned_potential": {"lattice_angstrom": [[12.271, 0.0, 0.0], [-6.135, 10.627, 0.0], [0.0, 0.0, 26.086]], "sites_fractional": [["Mo", 0.153, 0.6576, 0.0693], ["Te", 0.8175, 0.3212, 0.0021], ["Te", 0.8192, 0.3233, 0.1391], ["Mo", 0.3192, 0.9909, 0.0692], ["Te", 0.9856, 0.6572, 0.0013], ["Te", 0.9868, 0.6584, 0.138], ["Mo", 0.1529, 0.1572, 0.0696], ["Te", 0.8193, 0.824, 0.0004], ["Te", 0.8202, 0.8249, 0.1375], ["Mo", 0.3185, 0.4899, 0.0687], ["Te", 0.9865, 0.1579, 0.0008], ["Te", 0.9858, 0.1568, 0.1386], ["Mo", 0.4861, 0.8242, 0.0685], ["Te", 0.1511, 0.4896, 0.0004], ["Te", 0.1533, 0.4913, 0.138], ["Mo", 0.487, 0.3243, 0.0699], ["Te", 0.1528, 0.9911, 0.0003], ["Te", 0.1527, 0.9904, 0.1384], ["Mo", 0.6529, 0.6571, 0.0692], ["Te", 0.3202, 0.3232, 0.0006], ["Te", 0.3194, 0.3243, 0.1381], ["Mo", 0.8193, 0.991, 0.0692], ["Te", 0.4863, 0.6565, 0.0], ["Te", 0.4839, 0.6568, 0.1368], ["Mo", 0.6522, 0.1558, 0.0705], ["Te", 0.3188, 0.8238, 0.0001], ["Te", 0.3204, 0.8246, 0.1373], ["Mo", 0.8193, 0.4901, 0.0701], ["Te", 0.4873, 0.1576, 0.0011], ["Te", 0.4855, 0.1565, 0.139], ["Mo", 0.9867, 0.8251, 0.0691], ["Te", 0.6535, 0.4898, 0.0007], ["Te", 0.6532, 0.4914, 0.1389], ["Mo", 0.9856, 0.3238, 0.07], ["Te", 0.6532, 0.9914, 0.0004], ["Te", 0.6519, 0.988, 0.1386], ["Si", 0.8412, 0.4805, 0.3086], ["O", 0.2112, 0.2821, 0.3421], ["O", 0.1311, 0.5614, 0.5287], ["O", 0.484, 0.6075, 0.6516], ["Zr", 0.2615, 0.8311, 0.3114], ["O", 0.691, 0.5748, 0.7822], ["O", 0.4229, 0.1776, 0.3434], ["O", 0.1824, 0.2675, 0.8023], ["O", 0.0719, 0.4954, 0.7012], ["O", 0.3677, 0.2731, 0.5235], ["Si", 0.7199, 0.7061, 0.7579], ["Si", 0.9829, 0.0757, 0.6558], ["Si", 0.4792, 0.656, 0.806], ["O", 0.0633, 0.8595, 0.5658], ["O", 0.2512, 0.7768, 0.4734], ["Zr", 0.8922, 0.4346, 0.71], ["O", 0.4246, 0.5105, 0.795], ["O", 0.8758, 0.3239, 0.4766], ["O", 0.0449, 0.1701, 0.6086], ["Si", 0.5151, 0.694, 0.4979], ["O", 0.6912, 0.1758, 0.362], ["O", 0.7143, 0.6873, 0.6943], ["O", 0.2812, 0.9297, 0.6194], ["Si", 0.7238, 0.972, 0.5302], ["O", 0.4781, 0.3927, 0.4059], ["Zr", 0.7538, 0.8406, 0.2895], ["O", 0.745, 0.0797, 0.4874], ["Si", 0.8775, 0.5005, 0.8405], ["O", 0.6029, 0.4917, 0.6295], ["O", 0.1575, 0.0971, 0.4131], ["Zr", 0.7879, 0.1927, 0.3014], ["O", 0.3768, 0.6963, 0.7892], ["O", 0.1251, 0.8586, 0.2863], ["O", 0.9635, 0.2243, 0.3225], ["O", 0.5121, 0.6915, 0.8667], ["O", 0.6828, 0.0319, 0.7419], ["O", 0.9357, 0.9278, 0.6394], ["O", 0.8712, 0.8088, 0.7598], ["Zr", 0.9547, 0.5793, 0.5869], ["Si", 0.2021, 0.9681, 0.5789], ["Si", 0.0772, 0.5324, 0.3645], ["O", 0.8666, 0.0847, 0.6784], ["O", 0.5162, 0.5882, 0.5329], ["O", 0.9412, 0.642, 0.7263], ["Si", 0.7399, 0.2104, 0.4916], ["O", 0.5941, 0.8652, 0.3169], ["O", 0.8619, 0.4414, 0.6339], ["O", 0.0892, 0.1072, 0.7002], ["O", 0.4548, 0.9769, 0.3332], ["O", 0.4056, 0.9136, 0.7597], ["Zr", 0.5121, 0.7199, 0.3708], ["Zr", 0.1942, 0.9776, 0.4555], ["O", 0.7959, 0.7121, 0.5032], ["Zr", 0.5324, 0.0092, 0.7071], ["Zr", 0.5009, 0.432, 0.5602], ["O", 0.3867, 0.1428, 0.4426], ["O", 0.6191, 0.2074, 0.4639], ["O", 0.3678, 0.7515, 0.3864], ["O", 0.6339, 0.4482, 0.5103], ["O", 0.9285, 0.6186, 0.2796], ["O", 0.7051, 0.0253, 0.585], ["O", 0.2532, 0.5525, 0.6326], ["O", 0.8309, 0.029, 0.2747], ["O", 0.9481, 0.7689, 0.3588], ["O", 0.8794, 0.5559, 0.5153], ["O", 0.903, 0.4574, 0.8959], ["Si", 0.6487, 0.427, 0.7781], ["O", 0.4827, 0.5674, 0.3399], ["Si", 0.3413, 0.8427, 0.4234], ["Zr", 0.617, 0.5307, 0.3705], ["O", 0.1131, 0.6566, 0.6265], ["O", 0.853, 0.2646, 0.7282], ["Si", 0.178, 0.6049, 0.6664], ["O", 0.292, 0.0101, 0.5268], ["Si", 0.6249, 0.6332, 0.6426], ["O", 0.7047, 0.7385, 0.6004], ["O", 0.2721, 0.716, 0.7043], ["O", 0.3901, 0.2773, 0.6835], ["Zr", 0.9306, 0.7779, 0.6841], ["O", 0.3325, 0.7811, 0.5651], ["O", 0.4754, 0.8983, 0.6459], ["O", 0.7127, 0.23, 0.5515], ["Si", 0.7644, 0.5658, 0.4904], ["O", 0.8944, 0.8161, 0.2682], ["Zr", 0.5523, 0.2921, 0.664], ["Si", 0.3936, 0.9044, 0.5996], ["O", 0.4434, 0.1105, 0.6953], ["Zr", 0.3299, 0.2382, 0.381], ["O", 0.5018, 0.3375, 0.7823], ["O", 0.3662, 0.6533, 0.4939], ["O", 0.0973, 0.2791, 0.5107], ["Si", 0.8318, 0.1241, 0.7335], ["O", 0.5635, 0.6919, 0.44], ["O", 0.26, 0.1316, 0.7615], ["Zr", 0.3438, 0.3435, 0.7593], ["O", 0.754, 0.5821, 0.4277], ["O", 0.2938, 0.4206, 0.7021], ["Zr", 0.2616, 0.0785, 0.6922], ["O", 0.1645, 0.6842, 0.2405], ["O", 0.4984, 0.0358, 0.5677], ["O", 0.6925, 0.3953, 0.7219], ["O", 0.6434, 0.1659, 0.6493], ["O", 0.4726, 0.9644, 0.4387], ["O", 0.8522, 0.9646, 0.5316], ["Zr", 0.5155, 0.1151, 0.3905], ["Zr", 0.8652, 0.7907, 0.4201], ["O", 0.2158, 0.0907, 0.6091], ["Si", 0.9764, 0.7663, 0.2988], ["O", 0.6336, 0.0618, 0.2614], ["O", 0.6167, 0.7413, 0.7768], ["Si", 0.0958, 0.3072, 0.3521], ["Zr", 0.4686, 0.1775, 0.5164], ["O", 0.8863, 0.9637, 0.4228], ["Si", 0.2652, 0.6887, 0.5171], ["O", 0.6334, 0.7269, 0.2385], ["Zr", 0.1895, 0.2256, 0.5618], ["O", 0.0817, 0.9463, 0.8231], ["O", 0.7106, 0.4752, 0.3253], ["Si", 0.3372, 0.4902, 0.6484], ["O", 0.7129, 0.7447, 0.3583], ["O", 0.1049, 0.8898, 0.7132], ["Si", 0.3084, 0.765, 0.7627], ["O", 0.147, 0.67, 0.3406], ["O", 0.8155, 0.359, 0.2741], ["O", 0.1827, 0.7432, 0.7933], ["O", 0.024, 0.8424, 0.4565], ["O", 0.6, 0.8379, 0.5184], ["Si", 0.6462, 0.1163, 0.5929], ["O", 0.1061, 0.5321, 0.4242], ["O", 0.9543, 0.4679, 0.796], ["Zr", 0.038, 0.7696, 0.7856], ["O", 0.3974, 0.837, 0.2608], ["O", 0.1195, 0.076, 0.5091], ["O", 0.3261, 0.3961, 0.5999], ["O", 0.9153, 0.103, 0.7761], ["O", 0.9262, 0.4751, 0.3561], ["Zr", 0.0239, 0.1133, 0.4557], ["O", 0.7334, 0.4112, 0.8229], ["Si", 0.5256, 0.9385, 0.2892], ["O", 0.93, 0.6496, 0.8399], ["O", 0.8843, 0.6832, 0.6166], ["Zr", 0.8747, 0.8267, 0.5662], ["O", 0.0625, 0.2811, 0.4151], ["O", 0.5187, 0.2674, 0.5879], ["O", 0.1345, 0.452, 0.3376], ["Zr", 0.076, 0.0992, 0.7802], ["Zr", 0.0577, 0.4078, 0.4781], ["O", 0.2596, 0.8993, 0.3938], ["H", 0.0761, 0.6368, 0.2508], ["H", 0.1973, 0.6274, 0.2419], ["H", 0.9184, 0.0805, 0.2851], ["H", 0.6412, 0.6581, 0.2251], ["H", 0.4422, 0.6409, 0.8888], ["H", 0.0446, 0.507, 0.7985], ["H", 0.1663, 0.9865, 0.8367], ["H", 0.9467, 0.5268, 0.9193]]}, "structure_after_r2scan": {"lattice_angstrom": [[12.271, 0.0, 0.0], [-6.135, 10.627, 0.0], [0.0, 0.0, 26.086]], "sites_fractional": [["Mo", 0.1342, 0.6265, 0.0661], ["Te", 0.7955, 0.2899, 0.9985], ["Te", 0.7972, 0.2912, 0.1361], ["Mo", 0.296, 0.9596, 0.0655], ["Te", 0.9647, 0.6261, 0.9991], ["Te", 0.9657, 0.6278, 0.1342], ["Mo", 0.1328, 0.1257, 0.0659], ["Te", 0.7981, 0.7937, 0.9963], ["Te", 0.8, 0.7944, 0.1343], ["Mo", 0.2944, 0.4567, 0.0658], ["Te", 0.9649, 0.1275, 0.9977], ["Te", 0.9647, 0.126, 0.1344], ["Mo", 0.4665, 0.7959, 0.0653], ["Te", 0.1302, 0.4591, 0.9965], ["Te", 0.1318, 0.4605, 0.1358], ["Mo", 0.4662, 0.2956, 0.0665], ["Te", 0.1318, 0.9609, 0.9958], ["Te", 0.1315, 0.9599, 0.1356], ["Mo", 0.6338, 0.6259, 0.0657], ["Te", 0.2987, 0.2926, 0.9969], ["Te", 0.2977, 0.2927, 0.1351], ["Mo", 0.7959, 0.9587, 0.0657], ["Te", 0.4641, 0.625, 0.9981], ["Te", 0.4632, 0.6254, 0.1331], ["Mo", 0.6312, 0.1232, 0.0672], ["Te", 0.2984, 0.7938, 0.9965], ["Te", 0.3005, 0.7956, 0.1341], ["Mo", 0.7954, 0.4572, 0.0669], ["Te", 0.4659, 0.1273, 0.998], ["Te", 0.4636, 0.1257, 0.1351], ["Mo", 0.9663, 0.7967, 0.0655], ["Te", 0.6325, 0.4594, 0.9967], ["Te", 0.6318, 0.4607, 0.1362], ["Mo", 0.9652, 0.2951, 0.0666], ["Te", 0.6318, 0.9605, 0.996], ["Te", 0.631, 0.957, 0.1362], ["Si", 0.842, 0.4841, 0.312], ["O", 0.2117, 0.2917, 0.3478], ["O", 0.1329, 0.5775, 0.5332], ["O", 0.4952, 0.6262, 0.649], ["Zr", 0.2604, 0.8309, 0.3122], ["O", 0.7019, 0.5837, 0.7777], ["O", 0.4247, 0.1904, 0.3467], ["O", 0.1909, 0.2802, 0.7987], ["O", 0.0911, 0.5134, 0.7026], ["O", 0.3698, 0.2801, 0.5258], ["Si", 0.731, 0.7165, 0.7548], ["Si", 0.9867, 0.0738, 0.6572], ["Si", 0.4932, 0.6625, 0.8063], ["O", 0.0757, 0.8553, 0.5651], ["O", 0.2544, 0.7858, 0.4757], ["Zr", 0.9086, 0.4408, 0.7022], ["O", 0.4372, 0.5167, 0.7931], ["O", 0.8792, 0.3312, 0.478], ["O", 0.0484, 0.1788, 0.6134], ["Si", 0.5192, 0.7054, 0.5007], ["O", 0.6908, 0.1798, 0.363], ["O", 0.7261, 0.6997, 0.6914], ["O", 0.2925, 0.9444, 0.6219], ["Si", 0.7277, 0.9823, 0.5322], ["O", 0.4812, 0.4052, 0.4096], ["Zr", 0.7527, 0.8463, 0.2896], ["O", 0.7451, 0.0871, 0.4885], ["Si", 0.8798, 0.4938, 0.8363], ["O", 0.6063, 0.5024, 0.6297], ["O", 0.1595, 0.1073, 0.4189], ["Zr", 0.7893, 0.1948, 0.3025], ["O", 0.3888, 0.7041, 0.7939], ["O", 0.1243, 0.8601, 0.2882], ["O", 0.9615, 0.2248, 0.328], ["O", 0.54, 0.6977, 0.8654], ["O", 0.6951, 0.0567, 0.7454], ["O", 0.9499, 0.932, 0.6367], ["O", 0.8826, 0.8152, 0.7574], ["Zr", 0.9819, 0.6027, 0.5821], ["Si", 0.2089, 0.9734, 0.5799], ["Si", 0.0742, 0.5384, 0.3695], ["O", 0.8618, 0.0645, 0.681], ["O", 0.5244, 0.5986, 0.5337], ["O", 0.9518, 0.6462, 0.7246], ["Si", 0.7416, 0.2188, 0.4917], ["O", 0.5996, 0.8787, 0.3218], ["O", 0.8959, 0.4571, 0.6258], ["O", 0.0914, 0.1056, 0.7024], ["O", 0.4516, 0.9838, 0.3341], ["O", 0.4226, 0.9238, 0.764], ["Zr", 0.5137, 0.7289, 0.3727], ["Zr", 0.197, 0.9853, 0.4578], ["O", 0.7963, 0.7161, 0.5033], ["Zr", 0.5419, 0.0236, 0.7101], ["Zr", 0.5036, 0.4396, 0.5608], ["O", 0.3896, 0.1529, 0.4454], ["O", 0.6227, 0.2169, 0.4633], ["O", 0.3681, 0.7596, 0.3886], ["O", 0.637, 0.4512, 0.5113], ["O", 0.9282, 0.6217, 0.2832], ["O", 0.7159, 0.0428, 0.5865], ["O", 0.265, 0.5744, 0.6309], ["O", 0.8319, 0.0357, 0.2741], ["O", 0.9494, 0.7734, 0.3617], ["O", 0.8859, 0.5656, 0.5135], ["O", 0.9029, 0.4433, 0.8899], ["Si", 0.6651, 0.439, 0.7699], ["O", 0.4818, 0.5748, 0.3427], ["Si", 0.3426, 0.8519, 0.4251], ["Zr", 0.6181, 0.5371, 0.3705], ["O", 0.1272, 0.683, 0.6316], ["O", 0.8801, 0.2728, 0.7175], ["Si", 0.1937, 0.6263, 0.6681], ["O", 0.2992, 0.0207, 0.5283], ["Si", 0.635, 0.6473, 0.6402], ["O", 0.7172, 0.7515, 0.598], ["O", 0.2939, 0.7309, 0.7068], ["O", 0.3783, 0.2763, 0.6781], ["Zr", 0.9419, 0.7789, 0.6821], ["O", 0.3398, 0.7952, 0.5671], ["O", 0.4872, 0.9137, 0.6482], ["O", 0.7115, 0.2407, 0.5511], ["Si", 0.7665, 0.5702, 0.4905], ["O", 0.8921, 0.8187, 0.2717], ["Zr", 0.5495, 0.3011, 0.6672], ["Si", 0.4039, 0.9173, 0.6021], ["O", 0.4485, 0.1204, 0.6983], ["Zr", 0.3324, 0.2495, 0.3859], ["O", 0.5174, 0.3483, 0.7627], ["O", 0.3682, 0.6598, 0.498], ["O", 0.1003, 0.2857, 0.5154], ["Si", 0.8434, 0.1308, 0.7324], ["O", 0.5681, 0.7092, 0.4426], ["O", 0.268, 0.1414, 0.7617], ["Zr", 0.3488, 0.3537, 0.7547], ["O", 0.7535, 0.5867, 0.4279], ["O", 0.3051, 0.4396, 0.7], ["Zr", 0.2634, 0.0801, 0.6928], ["O", 0.1651, 0.6844, 0.2449], ["O", 0.5058, 0.0466, 0.5692], ["O", 0.7167, 0.4113, 0.7152], ["O", 0.6503, 0.1815, 0.6505], ["O", 0.4736, 0.9742, 0.4403], ["O", 0.8558, 0.9737, 0.5309], ["Zr", 0.5173, 0.1234, 0.3906], ["Zr", 0.8632, 0.7972, 0.4208], ["O", 0.2116, 0.0903, 0.6103], ["Si", 0.9758, 0.7692, 0.3012], ["O", 0.6325, 0.0669, 0.2631], ["O", 0.6262, 0.7493, 0.7736], ["Si", 0.0926, 0.3115, 0.3574], ["Zr", 0.4762, 0.189, 0.5177], ["O", 0.8863, 0.9709, 0.4234], ["Si", 0.2704, 0.7006, 0.52], ["O", 0.6247, 0.7346, 0.2424], ["Zr", 0.1919, 0.2318, 0.5659], ["O", 0.084, 0.9474, 0.823], ["O", 0.7089, 0.4756, 0.327], ["Si", 0.3476, 0.51, 0.6462], ["O", 0.7131, 0.7491, 0.3596], ["O", 0.1148, 0.8937, 0.7127], ["Si", 0.3237, 0.775, 0.7661], ["O", 0.1444, 0.6765, 0.3464], ["O", 0.8228, 0.3647, 0.2779], ["O", 0.1951, 0.754, 0.7937], ["O", 0.0227, 0.8582, 0.4598], ["O", 0.6009, 0.8482, 0.5233], ["Si", 0.6531, 0.1308, 0.5944], ["O", 0.1072, 0.5382, 0.4293], ["O", 0.9512, 0.4586, 0.7905], ["Zr", 0.0457, 0.7719, 0.7853], ["O", 0.3994, 0.8358, 0.2648], ["O", 0.116, 0.0789, 0.5152], ["O", 0.3313, 0.412, 0.5987], ["O", 0.9268, 0.1145, 0.7766], ["O", 0.9232, 0.4821, 0.3619], ["Zr", 0.0195, 0.1148, 0.4608], ["O", 0.7343, 0.413, 0.8175], ["Si", 0.5262, 0.9444, 0.2917], ["O", 0.9364, 0.644, 0.8365], ["O", 0.8912, 0.6897, 0.6136], ["Zr", 0.8868, 0.835, 0.5639], ["O", 0.0606, 0.2858, 0.4207], ["O", 0.5195, 0.2754, 0.5905], ["O", 0.1282, 0.4552, 0.3426], ["Zr", 0.0849, 0.1068, 0.7824], ["Zr", 0.0601, 0.4137, 0.4825], ["O", 0.2594, 0.908, 0.3968], ["H", 0.0749, 0.6342, 0.2516], ["H", 0.1978, 0.628, 0.2407], ["H", 0.9213, 0.084, 0.2819], ["H", 0.6079, 0.6573, 0.2261], ["H", 0.4823, 0.6499, 0.8923], ["H", 0.0322, 0.4657, 0.7962], ["H", 0.1543, 0.9766, 0.8464], ["H", 0.938, 0.5067, 0.9165]]}, "definitions": "The barrier for holes is the channel's valence edge less the insulator's, and that for electrons is the insulator's conduction edge less the channel's. By our own rule, the glass's valence edge passes over one filled level for every 20 anions, which in oxides usually puts it 0.2 to 0.7 eV under the highest, and with nitrogen can put it further. Its conduction edge passes over up to as many empty levels that are spread over fewer than ten atoms.", "run_times": ["r²SCAN and HSE06 on the channel in our DFT code, 2 runs (3 to 12 atoms): 17 to 235 s each on 16 vCPUs (AMD EPYC, Intel Xeon).", "melt, quench and vibrations of the glass with PET-MAD, 6 runs (108 atoms): 3,154 to 3,234 s each on 4 vCPUs (AMD EPYC).", "r²SCAN relaxation of the glass in our DFT code, 6 runs (108 atoms): 109 to 678 s each on 16 vCPUs (AMD EPYC, Intel Xeon).", "levels of the glass in our DFT code, once with HSE06 and twice with dielectric-dependent PBE0, 6 runs (108 atoms): 219 to 726 s each on 16 vCPUs (AMD EPYC, Intel Xeon).", "melt and quench of the film with PET-MAD, 16 runs (156 atoms): 1,976 to 2,989 s each on 4 vCPUs (AMD EPYC).", "relaxation of the sheet on the film with PET-MAD and D3, 16 runs (192 atoms): 530 to 849 s each on 4 vCPUs (AMD EPYC).", "r²SCAN+rVV10 relaxation of the stack in our DFT code, 16 runs (192 atoms): 101 to 195 s each on 16 vCPUs (AMD EPYC, Intel Xeon)."]}